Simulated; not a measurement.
{"formula": "Ti3Ni4As4", "space_group": "Pm", "property": "electric field gradients and quadrupole couplings", "method": {"name": "r²SCAN", "program": "our DFT code", "known_error": "In our tests on 74 crystals, 83 quadrupole couplings of various elements lay typically 10% from the measured ones, and within 25% four times in five, though small ones can be far off."}, "notes": ["The gradients are for atoms at rest. Vzz is the tensor's principal value of largest size. A coupling is the size of eQVzz/h, for the isotope's tabulated quadrupole moment Q (Stone, IAEA, INDC(NDS)-0833, 2021). A site's number counts its element's sites in the structure's order.", "The gradient at Ni1, Ni2, Ni3 and Ni4 is less sure than the known error says. In our repeats of gradients over 0.3 × 10²¹ V/m² that passed our other checks, our DFT code's and VASP's sizes differed by over a quarter at 17 of 48 sites of Ni and 12 of 44 of Ir, against 4% of all others."], "caution": "Some of these results are doubtful; see the notes after them.", "values": {"sites": {"Ti1": {"Vzz_1e21_V_per_m2": -2.2, "asymmetry": 0.32, "isotope": "49Ti", "quadrupole_coupling_size_MHz": 13.2, "highest_NQR_line_MHz": 2.79}, "Ti2": {"Vzz_1e21_V_per_m2": -1.92, "asymmetry": 0.23, "isotope": "49Ti", "quadrupole_coupling_size_MHz": 11.5, "highest_NQR_line_MHz": 2.45}, "Ti3": {"Vzz_1e21_V_per_m2": -3.07, "asymmetry": 0.81, "isotope": "49Ti", "quadrupole_coupling_size_MHz": 18.3, "highest_NQR_line_MHz": 3.65}, "Ni1": {"Vzz_1e21_V_per_m2": -1.84, "asymmetry": 1.0, "isotope": "61Ni", "quadrupole_coupling_size_MHz": 7.19, "highest_NQR_line_MHz": 4.15}, "Ni2": {"Vzz_1e21_V_per_m2": -1.2, "asymmetry": 0.38, "isotope": "61Ni", "quadrupole_coupling_size_MHz": 4.71, "highest_NQR_line_MHz": 2.41}, "Ni3": {"Vzz_1e21_V_per_m2": 1.23, "asymmetry": 0.36, "isotope": "61Ni", "quadrupole_coupling_size_MHz": 4.81, "highest_NQR_line_MHz": 2.46}, "Ni4": {"Vzz_1e21_V_per_m2": 3.14, "asymmetry": 0.01, "isotope": "61Ni", "quadrupole_coupling_size_MHz": 12.3, "highest_NQR_line_MHz": 6.14}, "As1": {"Vzz_1e21_V_per_m2": 2.22, "asymmetry": 0.5, "Vzz_axis": "at 75° to its shortest bond (to Ni)", "isotope": "75As", "quadrupole_coupling_size_MHz": 16.7, "highest_NQR_line_MHz": 8.68}, "As2": {"Vzz_1e21_V_per_m2": -12.6, "asymmetry": 0.58, "Vzz_axis": "towards a neighbouring Ti", "isotope": "75As", "quadrupole_coupling_size_MHz": 94.9, "highest_NQR_line_MHz": 50.1}, "As3": {"Vzz_1e21_V_per_m2": 8.91, "asymmetry": 0.22, "Vzz_axis": "towards a neighbouring Ni", "isotope": "75As", "quadrupole_coupling_size_MHz": 67.0, "highest_NQR_line_MHz": 33.8}, "As4": {"Vzz_1e21_V_per_m2": 3.5, "asymmetry": 0.13, "Vzz_axis": "at 54° to its shortest bond (to Ni)", "isotope": "75As", "quadrupole_coupling_size_MHz": 26.3, "highest_NQR_line_MHz": 13.2}}}, "structure": {"cell": {"a": 6.166, "b": 3.674, "c": 7.026, "beta": 90.35}, "sites": [["Ti", "1a", 0, 0, 0], ["Ti", "1a", 0.4921, 0, 0.1327], ["Ti", "1b", 0.5557, 0.5, 0.5052], ["Ni", "1a", 0.4066, 0, 0.7582], ["Ni", "1a", 0.8868, 0, 0.3769], ["Ni", "1b", 0.1734, 0.5, 0.2577], ["Ni", "1b", 0.6602, 0.5, 0.8763], ["As", "1a", 0.2636, 0, 0.4484], ["As", "1a", 0.7945, 0, 0.6946], ["As", "1b", 0.2747, 0.5, 0.9261], ["As", "1b", 0.7851, 0.5, 0.1932]], "relaxed_in": "r²SCAN", "starting_structure": "a calculated one from the Open Quantum Materials Database"}, "ground_state": {"method": "r²SCAN", "program": "our DFT code", "energy_above_hull_meV_per_atom": 0, "magnetic_order": "none"}, "notes_on_the_results": {"notes": ["By Löwdin's projections, As2's p orbital along the axis of Vzz holds 1.38 electrons, and the two across it 1.26 each on average; As3's p orbital along the axis of Vzz holds 1.27 electrons, and the two across it 1.34 each on average; As4's p orbital along the axis of Vzz holds 1.33 electrons, and the two across it 1.35 each on average. These counts move charge from anions to cations, so they compare only between sites with like neighbours, and to about 0.03 electron. In our tests an imbalance of under 0.2 electron followed the gradient poorly.", "At Ti1, Ti2, Ti3, Ni1, Ni2, Ni3 and Ni4, a coarser mesh of k-points may change the gradient by up to a quarter, or by 0.04 × 10²¹ V/m² where it is small.", "Where the asymmetry is near 1, Vzz's sign and axis say little."]}, "run_times": {"this_property": ["Our DFT code, r²SCAN single point with electric field gradients, 2 runs (11 atoms): 24 s (540 k-points) and 44 s (1,170 k-points) on 16 vCPUs (AMD EPYC).", "Our DFT code, r²SCAN single point (11 atoms, 540 k-points): 31 s on 16 vCPUs (AMD EPYC).", "Together these used 26 vCPU-minutes."]}}